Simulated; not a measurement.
{"formula": "LaFe2C2", "space_group": "Fddd", "property": "plasma frequency and Fermi velocity", "method": {"name": "r²SCAN", "program": "The DFT code and BoltzTraP2 26.3.1", "known_error": "In our tests on 28 metals, its plasma frequencies missed the measured ones by 13% in the median and were mostly too high, most of all in the magnets Fe and FeSn, at 1.7 and 2.6 times the measured."}, "notes": ["BoltzTraP2 interpolated the bands from 546 irreducible k-points. The sums over the Fermi surface are at 300 K, without spin–orbit coupling. The plasma frequency is Drude's, unscreened. All electrons are taken to have one mean free path λ, which isn't calculated. Correlations that make electrons heavier are left out.", "These are the figures of the magnetic order that is given, and can change much with that order.", "The remaining notes are on the crystal's structure and ground state.", "r²SCAN puts the magnetic metals Cr, Fe and Co too low in energy beside many of their compounds, so one that has been made can seem unstable, most of all where that element is among its competing phases.", "r²SCAN can give a metal moments that are too large, or that the real one lacks, and can choose the wrong order."], "caution": "The crystal's structure or ground state is in some doubt; see the notes after the results.", "values": {"plasma_frequency_eV": 2.8, "rms_fermi_velocity_1e5_m_per_s": 2.99, "resistivity_times_mean_free_path_1e-16_ohm_m2": 19.8, "lowest_plasma_frequency_eV": 1.83, "highest_plasma_frequency_eV": 3.56, "resistivity_times_mean_free_path_along_best_axis_1e-16_ohm_m2": 13.3, "resistivity_times_mean_free_path_along_worst_axis_1e-16_ohm_m2": 38.4}, "structure": {"origin_choice": 2, "cell": {"a": 5.968, "b": 8.663, "c": 9.347}, "sites": [["La", "8a", 0.125, 0.125, 0.125], ["Fe", "16g", 0.125, 0.125, 0.4919], ["C", "16f", 0.125, 0.4492, 0.125]], "relaxed_in": "r²SCAN", "starting_structure": "a calculated one from the Alexandria database"}, "ground_state": {"method": "r²SCAN", "program": "dft", "energy_above_hull_meV_per_atom": 152, "magnetic_order": "antiferromagnetic", "kind_of_order_is_decided_in_this_method": false}, "notes_on_the_results": {"notes": ["The plasma frequency is 3.56 eV along a, 2.74 along b and 1.83 along c, with a root mean square of 2.80. On their own k-mesh, these sums have 0.41 states per eV and atom at the Fermi level.", "The resistivity times λ is 13.3 × 10⁻¹⁶ Ω m² along a, 20.0 along b and 38.4 along c, with a harmonic mean of 19.8.", "The remaining notes are on the crystal's structure and ground state.", "Another structure of this formula, one from Alexandria in space group I4/mmm, lies 29 meV per atom below the crystal.", "The magnetic order is undecided, since the lowest states are too close to rank with confidence."]}, "run_times": {"this_property": ["r²SCAN single point with band energies, 3 runs (10 atoms, 720 k-points, spin-polarised): from 40 s (bands at 173 k-points) to 74 s (bands at 546 k-points) on 16 vCPUs (Intel Xeon), summing to 2.6 min.", "BoltzTraP2, band interpolation and Boltzmann transport, 2 runs (10 atoms, 8 bands): 5 s (173 irreducible k-points) and 7 s (546 irreducible k-points) on 4 vCPUs (AMD EPYC).", "Together these used 42 vCPU-minutes."]}}